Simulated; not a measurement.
{"formula": "Mg16Al12Ge", "space_group": "R3m", "property": "electric field gradients and quadrupole couplings", "method": {"name": "r²SCAN", "program": "dft", "known_error": "In our tests on 74 crystals, 83 quadrupole couplings of various elements lay typically 10% from the measured ones, and within 25% four times in five, though small ones can be far off."}, "notes": ["The gradients are for atoms at rest. Vzz is the tensor's principal value of largest size. A coupling is the size of eQVzz/h, for the isotope's tabulated quadrupole moment Q (Stone, IAEA, INDC(NDS)-0833, 2021). A site's number counts its element's sites in the structure's order."], "caution": "Some of these results are doubtful; see the notes after them.", "structure": {"cell": {"a": 14.698, "c": 9.125}, "sites": [["Mg", "3a", 0, 0, 0], ["Mg", "9b", 0.098, 0.902, 0.4924], ["Mg", "9b", 0.1163, 0.8837, 0.8872], ["Mg", "9b", 0.1998, 0.8002, 0.1177], ["Mg", "18c", 0.041, 0.3607, 0.3638], ["Al", "9b", 0.208, 0.792, 0.6084], ["Al", "9b", 0.2704, 0.7296, 0.3733], ["Al", "18c", 0.0007, 0.1851, 0.1842], ["Ge", "3a", 0, 0, 0.3033]], "relaxed_in": "r²SCAN", "starting_structure": "a calculated one from the Materials Project"}, "values": {"sites": {"Mg1": {"Vzz_1e21_V_per_m2": -0.64, "asymmetry": 0.0, "isotope": "25Mg", "quadrupole_coupling_size_MHz": 3.07, "highest_NQR_line_MHz": 0.922}, "Mg2": {"Vzz_1e21_V_per_m2": 0.32, "asymmetry": 0.66, "isotope": "25Mg", "quadrupole_coupling_size_MHz": 1.53, "highest_NQR_line_MHz": 0.429}, "Mg3": {"Vzz_1e21_V_per_m2": -0.06, "asymmetry": 0.03, "isotope": "25Mg", "quadrupole_coupling_size_MHz": 0.283, "highest_NQR_line_MHz": 0.085}, "Mg4": {"Vzz_1e21_V_per_m2": 0.66, "asymmetry": 0.14, "isotope": "25Mg", "quadrupole_coupling_size_MHz": 3.19, "highest_NQR_line_MHz": 0.952}, "Mg5": {"Vzz_1e21_V_per_m2": -0.43, "asymmetry": 0.99, "isotope": "25Mg", "quadrupole_coupling_size_MHz": 2.09, "highest_NQR_line_MHz": 0.554}, "Al1": {"Vzz_1e21_V_per_m2": 0.21, "asymmetry": 0.61, "Vzz_axis": "at right angles to c", "isotope": "27Al", "quadrupole_coupling_size_MHz": 0.746, "highest_NQR_line_MHz": 0.211}, "Al2": {"Vzz_1e21_V_per_m2": -0.42, "asymmetry": 0.54, "Vzz_axis": "at 26° to its shortest bond (to Al)", "isotope": "27Al", "quadrupole_coupling_size_MHz": 1.49, "highest_NQR_line_MHz": 0.426}, "Al3": {"Vzz_1e21_V_per_m2": 0.65, "asymmetry": 0.66, "Vzz_axis": "along its bonds to Ge and Mg", "isotope": "27Al", "quadrupole_coupling_size_MHz": 2.31, "highest_NQR_line_MHz": 0.647}, "Ge": {"Vzz_1e21_V_per_m2": -9.02, "asymmetry": 0.0, "isotope": "73Ge", "quadrupole_coupling_size_MHz": 42.8, "highest_NQR_line_MHz": 7.13}}}, "ground_state": {"method": "r²SCAN", "program": "dft", "energy_above_hull_meV_per_atom": 48, "magnetic_order": "none"}, "notes_on_the_results": {"notes": ["At Al1, a coarser mesh of k-points changes the gradient by 12%.", "At Al2, a coarser mesh of k-points changes the gradient by 11%.", "At Al3, a coarser mesh of k-points changes the gradient by 7%.", "By Löwdin's projections, Al1's p orbital along the axis of Vzz holds 1.08 electrons, and the two across it 0.99 each on average; Al2's p orbital along the axis of Vzz holds 1.02 electrons, and the two across it 1.02 each on average; Al3's p orbital along the axis of Vzz holds 0.93 electrons, and the two across it 1.00 each on average. These counts move charge from anions to cations, so they compare only between sites with like neighbours, and to about 0.03 electron. In our tests an imbalance of under 0.2 electron followed the gradient poorly.", "At Mg1, Mg2, Mg3, Mg4, Mg5 and Ge, a coarser mesh of k-points may change the gradient by up to a quarter, or by 0.04 × 10²¹ V/m² where it is small.", "Where the asymmetry is near 1, Vzz's sign and axis say little.", "The remaining notes are on the crystal's structure and ground state.", "Learned potentials relaxed some other structures of this formula and put them higher, and DFT didn't calculate them, so one may still be lower."]}, "run_times": {"this_property": ["r²SCAN single point with electric field gradients, 2 runs (29 atoms): 20 s (5×5×5 k-mesh) and 34 s (6×6×6 k-mesh) on 16 vCPUs (Intel Xeon).", "r²SCAN single point (29 atoms, 6×6×6 k-mesh): 38 s on 16 vCPUs (Intel Xeon).", "Together these used 25 vCPU-minutes."]}}